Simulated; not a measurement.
{"formula": "Pd2PtAu8", "space_group": "C2/m", "property": "electric field gradients and quadrupole couplings", "method": {"name": "r²SCAN", "program": "dft", "known_error": "These runs use's own PAW data, which differ from the ground state's."}, "notes": ["The gradients are for atoms at rest. Vzz is the tensor's principal value of largest size. A coupling is the size of eQVzz/h, for the isotope's tabulated quadrupole moment Q (Stone, IAEA, INDC(NDS)-0833, 2021). A site's number counts its element's sites in the structure's order.", "Spin–orbit coupling is left out, which can move the gradients at and beside Pt and Au. In our tests it moved some heavy elements' by next to nothing, and Bi's in Bi₂Se₃ by over half."], "caution": "Some of these results are doubtful; see the notes after them.", "structure": {"cell": {"a": 14.613, "b": 4.09, "c": 6.4, "beta": 105.17}, "sites": [["Pd", "4i", 0.2732, 0, 0.3635], ["Pt", "2a", 0, 0, 0], ["Au", "4i", 0.0933, 0, 0.4549], ["Au", "4i", 0.1816, 0, 0.9096], ["Au", "4i", 0.3614, 0, 0.8131], ["Au", "4i", 0.4546, 0, 0.2697]], "relaxed_in": "r²SCAN", "starting_structure": "a calculated one from the Alexandria database"}, "values": {"sites": {"Pd": {"Vzz_1e21_V_per_m2": null}, "Pt": {"Vzz_1e21_V_per_m2": null}, "Au1": {"Vzz_1e21_V_per_m2": -3.1, "asymmetry": 0.0, "Vzz_axis": "along its bonds to Au and Pt", "isotope": "197Au", "quadrupole_coupling_size_MHz": 40.9, "highest_NQR_line_MHz": 20.5}, "Au2": {"Vzz_1e21_V_per_m2": 2.24, "asymmetry": 0.98, "isotope": "197Au", "quadrupole_coupling_size_MHz": 29.6, "highest_NQR_line_MHz": 17.0}, "Au3": {"Vzz_1e21_V_per_m2": 4.05, "asymmetry": 0.13, "Vzz_axis": "at 44° to its shortest bond (to Pd)", "isotope": "197Au", "quadrupole_coupling_size_MHz": 53.6, "highest_NQR_line_MHz": 26.9}, "Au4": {"Vzz_1e21_V_per_m2": 2.68, "asymmetry": 0.11, "Vzz_axis": "at 58° to its shortest bond (to Pd)", "isotope": "197Au", "quadrupole_coupling_size_MHz": 35.5, "highest_NQR_line_MHz": 17.8}}}, "ground_state": {"method": "r²SCAN", "program": "dft", "energy_above_hull_meV_per_atom": 18, "magnetic_order": "none"}, "notes_on_the_results": {"notes": ["In 10²¹ V/m², Vzz comes out as −0.55 (asymmetry 0.50) at Pd and −0.85 (asymmetry 0.70) at Pt. That isn't given as a value, since it changes much with the k-points.", "At Au1, a coarser mesh of k-points changes the gradient by 6%.", "At Au2, a coarser mesh of k-points changes the gradient by 8%.", "At Au3, a coarser mesh of k-points changes the gradient by 5%.", "At Au4, a coarser mesh of k-points changes the gradient by 7%.", "By Löwdin's projections in the DFT code, Au1's d orbitals hold 9.75 electrons, and dxy + dx²−y² − (dxz + dyz)/2 − dz² is +0.01, with z along the axis of Vzz; Au3's d orbitals hold 9.74 electrons, and dxy + dx²−y² − (dxz + dyz)/2 − dz² is 0.00, with z along the axis of Vzz; Au4's d orbitals hold 9.76 electrons, and dxy + dx²−y² − (dxz + dyz)/2 − dz² is −0.01, with z along the axis of Vzz. These counts move charge from anions to cations, so they compare only between sites with like neighbours, and to about 0.03 electron. A positive imbalance makes Vzz more positive, but uneven p orbitals, which aren't counted, often outweigh it.", "The gradient at Au1, Au2, Au3 and Au4 is less sure than the known error says. Those of linear gold(I) were 11 to 38% too small, and those of square-planar gold(III) up to 1.9 mm/s off, most of all where the measured one is near zero.", "Where the asymmetry is near 1, Vzz's sign and axis say little."]}, "run_times": {"this_property": ["r²SCAN single point with electric field gradients (11 atoms, 1,080 k-points): 39 s on 16 vCPUs (Intel Xeon).", "r²SCAN single point with electric field gradients on a coarser k-mesh as a check (11 atoms, 540 k-points): 31 s on 4 vCPUs (Intel Xeon).", "r²SCAN single point (11 atoms, 540 k-points): 23 s on 16 vCPUs (AMD EPYC).", "Together these used 19 vCPU-minutes."]}}